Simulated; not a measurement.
{"step": "Rh(acac)(cod)* → Rh(cod)* + acac*", "covered_by": "acac*, 1 in the cell, or 0.6 a nm²", "abbreviations": {"acac": "acetylacetonate, C5H7O2", "cod": "1,5-cyclooctadiene, C8H12"}, "face": "Rh(111)", "about": "Part of a network of reactions for the thermal atomic layer deposition of Rh on itself. The slab was cut from the crystal at rev-vdW-DF2's lattice (a = 3.811 Å), and is 6.6 Å thick, with its lowest 50% of atoms held. In rev-vdW-DF2's tests of this slab with Cl, CO and an adatom, a finer k-mesh than the energies' moved an energy of adsorption by up to 0.01 eV (0.6%), a wider cell (where the site was the same) by 0.04 eV (2.1%), and more held layers by 0.06 eV (3.0%), where the percentages are of those energies' mean size. The clean slab has no moment in rev-vdW-DF2, but r²SCAN+rVV10 has a magnetic state that is 3 meV an atom lower, which isn't used.", "method": "Plane-wave PAW DFT in our DFT code. rev-vdW-DF2 made the structures and vibrations, from starts that learned potentials proposed, and r²SCAN+rVV10, optB88-vdW and RPBE are single points on those structures. optB88-vdW is close kin to rev-vdW-DF2, so their agreement shows little. RPBE has no dispersion, so it binds large fragments too weakly, to the slab and to each other. A star marks what is adsorbed. Energies are electronic, with no zero-point energy unless they say so. PET-MAD ran with D3 dispersion. The slab is Rh100, with its lowest 50 atoms held, in a cell of 1.57 nm² by 25 Å, with a dipole correction. Its k-mesh is 2×2 shifted for structures and 3×3 for energies, which are extrapolated from a Gaussian smearing of 0.2 eV. Each energy had a search for lower electronic states. rev-vdW-DF2's also tested for a magnet, and the other methods have spin only where it found one. In a bond or a structure the slab's atoms are marked (s) and the layer's (l), and z is from the slab's highest atom under the layer alone. Atoms count as bonded within 1.22 times the sum of their covalent radii plus 0.1 Å, and hollows of different stacking aren't told apart. Wavenumbers are with the slab held still, so by the reduced mass the stretch of a bond to one of its atoms is too low, by up to about half where that atom is much the lighter. The layer is held still too, so the stretch of a heavy atom's bond to one of its light atoms can be several times too low. The layer's copies are spectators, and whatever the equation names is added to them. Every structure has that same count, which stay whole on the slab but are arranged anew, and its energy is taken against the layer alone, as its own search arranged it, which needn't be the lowest way. What is added can squeeze the spectators into the rest of a small cell, which can cost more than on a wide face at this coverage. Only a metal atom that is added, bare or in a complex, may bond to spectators, and not if one of its ligands is their like. Any other bond to one counts as another species, and so as another step. Whether such a layer would form, or last at a process's temperature, isn't tested here. Each reactant and product is at its lowest found, in a cell of its own with the whole layer. But Rh(acac)(cod)* was sought by landing the free molecule, so a lower form may lie behind a barrier. A path may pass through such a form, and the values still count from the given one.", "the_layer_alone_in_rev-vdW-DF2": {"copies_by_their_bonds": {"C to 1 Rh (×3); O to 1 Rh; O to 2 Rh": 1}}, "search": "The learned potential PET-MAD began 32 scans, tried tops in 80 further arrangements of the spectators, and refined the lowest. DFT tried 3 of its lowest paths, and a lower one may exist. Moves between sites, of the spectators too, are taken to be faster than the step.", "known_errors": ["Against 15 barriers of small molecules on Ru, Rh, Ir and NiAl, derived from measurements (three are those of functionals that match molecular beams, one of them RPBE), the mean absolute error was 0.41 eV (46% of the mean size) in rev-vdW-DF2, 0.50 (55%) in r²SCAN+rVV10, 0.35 (39%) in optB88-vdW and 0.16 (18%) in RPBE. On average rev-vdW-DF2 put the 7 from the gas 0.56 eV (77%) too low, the 5 splittings on the surface 0.29 eV (31%) too low and the 3 recombinations 0.28 eV (22%) too high. In rev-vdW-DF2, 29 differences between them of over 0.2 eV (0.87 on average) were 58% off, and 86% had the right sign. So rev-vdW-DF2 missed our pass mark (0.2 eV and 25%, with differences under 50% off and 85% right in sign). RPBE met it. Trends between faces are barely tested. No measured case had a halogen, a precursor or a large ligand, or was on Mo or a silicide.", "In all 26 whole reactions that were checked against tabulated enthalpies (of metal halides, carbonyls and RuO₄), all four methods put the way from the gaseous precursor to the film too far uphill, by a mean 1.6 to 1.9 eV a molecule (47% to 57% of the mean size). Their spread doesn't show this error, and how it's shared among the steps is unknown.", "That check is of clean faces. Among spectators only two values were checked, water's binding among O on Ru and CO's barrier to burning among O on Rh (with 0.44 of a layer, against the measured 0.5), and the mean absolute error was 0.18 eV (20% of the mean size) in rev-vdW-DF2, 0.33 (37%) in r²SCAN+rVV10, 0.18 (21%) in optB88-vdW and 0.27 (30%) in RPBE. These are too few for a pass.", "A lower arrangement may exist. A fragment that is no step's reactant has seldom had such a start.", "Of 161 random states and tops on covered faces, a search twice as long from another seed found one lower by over 0.1 eV for 29 (18%), by 1.12 eV at most, and only a higher one for 25. It found one for 1 of the 2 that had none.", "In 14 random cases with no spin in the narrower cells, VASP's r²SCAN+rVV10 gave the saddles' heights over their two ends within 0.008 eV of this program's on average (1.0% of their mean size), and 0.04 eV at worst."], "outcome": "The top is a saddle that was converged on DFT's forces, with a negative curvature along its mode. DFT relaxations from its two sides gave the structures before and after it. Those could stop at 0.05 eV/Å, so either may be a shelf and no true minimum. It's the highest point of a path of several stages, not all of which DFT followed. The Rh–O distance is already 2.40 Å in the minimum before this saddle, which is past what counts as a bond. DFT also followed that first stretch, and its top lies 0.04 eV lower in rev-vdW-DF2, though that is no converged saddle.", "top_above_the_reactants_eV": {"covered": {"rev-vdW-DF2": 0.34, "r²SCAN+rVV10": 0.44, "optB88-vdW": 0.34, "RPBE": 0.2, "range": "0.24 eV, 73% of their mean size (0.10 eV without RPBE)"}, "clean": {"rev-vdW-DF2": 0.35, "r²SCAN+rVV10": 0.48, "optB88-vdW": 0.36, "RPBE": 0.08}}, "top_above_the_free_molecule_eV": {"covered": {"rev-vdW-DF2": -2.31, "r²SCAN+rVV10": -2.9, "optB88-vdW": -2.41, "RPBE": 0.89, "range": "3.79 eV, 178% of their mean size (0.59 eV without RPBE)", "signs": "differ, but only by RPBE's"}, "clean": {"rev-vdW-DF2": -2.33, "r²SCAN+rVV10": -2.9, "optB88-vdW": -2.38, "RPBE": 0.59}}, "rise_of_the_top_from_the_clean_face_eV": {"rev-vdW-DF2": 0.02, "r²SCAN+rVV10": 0.0, "optB88-vdW": -0.04, "RPBE": 0.3, "range": "0.34 eV, of values near zero (0.06 eV without RPBE)", "signs": "differ, but only by RPBE's"}, "entrance": "PET-MAD pressed the molecule through the layer onto the slab and lifted it off in several ways, and DFT relaxed only the highest point of the lowest one or two, with the height of its centre held and springs that keep its bonds from stretching far, which can raise it. A point whose layer then moved by over 0.8 Å is passed over, so the easiest way in may be lower. It lay 5.6 Å from the slab, and at -0.19 eV against the free molecule in rev-vdW-DF2. So no clear barrier over the gas was seen, but the potential may hide one further in.", "rates": {"about": "By transition-state theory, at kT/h over the highest in free energy of the top and the two sides, with no tunnelling, diffusion or count of equivalent paths. Where two fragments meet, a constant is per site, and is to be multiplied by both coverages. The adsorbate's atoms vibrate harmonically on a rigid slab, with imaginary modes and those under 50 cm⁻¹ raised to that, which understates the entropy of what is loosely bound. They leave out the layer's own vibrations and the entropy of its arrangements. The products apart have no energy here, so no rise to them is counted.", "°C": [200, 300, 400], "forward": {"rev-vdW-DF2_zero_point_change_to_the_top_eV": -0.04, "rev-vdW-DF2_prefactor_over_the_top_at_300_°C_per_s": "2.7e+13", "log10_rate_constant_per_s": {"rev-vdW-DF2": [10.2, 10.8, 11.2], "r²SCAN+rVV10": [9.1, 9.9, 10.5], "optB88-vdW": [10.2, 10.8, 11.2], "RPBE": [11.7, 12.0, 12.3], "range": [2.6, 2.1, 1.8], "range_without_RPBE": [1.1, 0.9, 0.7]}}, "from_the_gas": {"about": "Of an ideal gas that is trapped at every collision, and then either leaves or takes this step, on 15 sites a nm². It assumes a free way to where the path begins, which may be a ready hole in the layer, so the real chance may be orders of magnitude lower.", "collisions_per_site_and_s_at_10_Pa": [4600.0, 4200.0, 3800.0], "log10_chance_per_collision_if_the_way_in_is_free": {"rev-vdW-DF2": [0.0, 0.0, 0.0], "r²SCAN+rVV10": [0.0, 0.0, 0.0], "optB88-vdW": [0.0, 0.0, 0.0], "RPBE": [-15.5, -13.9, -12.8], "range": [15.5, 13.9, 12.8], "range_without_RPBE": [0.0, 0.0, 0.0]}}}, "in_rev-vdW-DF2": {"apart": {"Rh(acac)(cod)*": "Rh to 2 Rh; C to 1 Rh (×3); O to 1 Rh (×2)"}, "along_the_path": {"before": {"eV_against_the_top_on_the_structures_mesh": -0.04, "parting_Rh1–O15_Å": 2.4, "bonded": "Rh to 3 Rh; C to 1 Rh (×3); O to 1 Rh (×2)"}, "top": {"eV_against_the_top_on_the_structures_mesh": 0.0, "parting_Rh1–O15_Å": 2.74, "bonded": "Rh to 3 Rh; C to 1 Rh (×3); O to 1 Rh (×2)"}, "after": {"eV_against_the_top_on_the_structures_mesh": -0.3, "parting_Rh1–O15_Å": 3.44, "bonded": "Rh to 3 Rh; C to 1 Rh (×3); O to 1 Rh (×2)"}}, "at_the_top": {"bonds_to_the_slab_Å": {"Rh1–Rh(s)": [2.55, 2.64, 3.05], "C6–Rh(s)": [2.24], "O7–Rh(s)": [2.07], "C8–Rh(s)": [2.17], "C10–Rh(s)": [2.18], "O15–Rh(s)": [2.09]}, "own_bonds_Å": {"C2–C6": 1.51, "C6–O7": 1.33, "C6–C8": 1.45, "C8–C10": 1.48, "C10–C11": 1.52, "C10–O15": 1.36, "Rh1–C16": 2.17, "Rh1–C18": 2.17, "C16–C18": 1.41, "C18–C20": 1.51, "C20–C23": 1.54, "Rh1–C26": 2.14, "C23–C26": 1.52, "Rh1–C28": 2.12, "C26–C28": 1.42, "C28–C30": 1.51, "C16–C33": 1.52, "C30–C33": 1.54}, "bader_charge_e": -0.43, "bader_charges_e": {"Rh1": 0.36, "C2": 0.01, "C6": 0.62, "O7": -1.03, "C8": -0.1, "C10": 0.53, "C11": 0.02, "O15": -0.99, "C16": -0.09, "C18": -0.07, "C20": 0.04, "C23": 0.05, "C26": -0.09, "C28": -0.08, "C30": 0.05, "C33": 0.05}, "work_function_eV": {"the_layer_alone": 4.95, "with_it": 4.13}, "wavenumbers_cm-1": "41i 44 49 67 78 83 103 110 127 147 168 171 178 185 208 225 229 261 272 288 308 311 341 357 365 417 418 452 453 479 505 528 565 602 654 671 753 770 794 806 813 840 841 851 872 877 927 936 959 969 971 973 981 987 988 1051 1069 1088 1133 1147 1150 1159 1191 1207 1209 1216 1268 1277 1283 1310 1315 1334 1336 1340 1344 1379 1389 1401 1407 1412 1413 1417 1431 1440 1457 1461 2820 2856 2877 2884 2895 2896 2932 2940 2948 2950 2971 2989 2996 2999 3010 3020 3025 3043 3047", "to_the_nearest_spectators_Å": ["H13–H(l) 2.18"], "structure_Å": "Rh1 0.00 0.00 1.99; C2 -2.58 5.03 2.73; H3 -2.26 4.89 3.78; H4 -1.89 5.77 2.29; H5 -3.60 5.42 2.71; C6 -2.45 3.69 2.02; O7 -1.20 3.27 1.87; C8 -3.62 2.84 1.97; H9 -4.51 3.32 2.39; C10 -3.76 1.37 1.92; C11 -4.73 0.77 2.91; H12 -4.28 0.79 3.92; H13 -4.95 -0.27 2.65; H14 -5.67 1.34 2.94; O15 -2.66 0.59 1.72; C16 -0.12 1.07 3.88; H17 -1.02 1.68 3.77; C18 1.02 1.51 3.17; H19 0.91 2.46 2.62; C20 2.43 1.06 3.41; H21 2.88 1.60 4.27; H22 3.03 1.35 2.52; C23 2.57 -0.47 3.61; H24 3.57 -0.78 3.28; H25 2.49 -0.73 4.68; C26 1.53 -1.25 2.82; H27 1.96 -1.90 2.04; C28 0.25 -1.66 3.29; H29 -0.20 -2.52 2.79; C30 -0.33 -1.33 4.64; H31 -1.42 -1.50 4.58; H32 0.04 -2.04 5.41; C33 -0.07 0.13 5.07; H34 0.89 0.21 5.59; H35 -0.84 0.43 5.80; Rh(s) -0.57 -1.16 -0.20; Rh(s) -1.86 1.15 -0.13; Rh(s) 0.82 1.22 -0.19; Rh(s) -3.31 3.58 -0.05; Rh(s) -0.60 3.51 -0.09; Rh(s) -4.63 1.22 -0.07; H(l) -5.80 -2.28 2.61"}}, "notes": ["On the clean face, the Rh–O distance is already 2.63 Å in the minimum before the saddle, which is past what counts as a bond.", "In RPBE the reactant lies above the free molecule at this structure, so barriers and rates from that state mean little there."], "run_times": ["a search for a fragment's layers with the learned potential PET-MAD (226 atoms): 5,466 s on 16 vCPUs (AMD EPYC).", "anneals by molecular dynamics, and relaxations with a learned potential, and not DFT (114 atoms): 126 s on one shared H100.", "relaxations with a learned potential, and not DFT (114 atoms): 2 s on one shared H100.", "rev-vdW-DF2 relaxation of a slab in our DFT code, 5 runs (114 atoms): 169 to 388 s each on 16 vCPUs (AMD EPYC).", "rev-vdW-DF2 single point on a slab in our DFT code, with a search for lower electronic states, 4 runs (114 to 149 atoms): 141 to 2,160 s each on 16 vCPUs (AMD EPYC, Intel Xeon).", "a search for a fragment's poses with the learned potential PET-MAD (135 atoms): 2,110 s on 16 vCPUs (AMD EPYC).", "a search for a step's saddles with the learned potential PET-MAD, 2 runs (135 to 149 atoms): 2,506 to 4,216 s each on 16 vCPUs (AMD EPYC, Intel Xeon).", "a search for a fragment's poses among spectators with the learned potential PET-MAD (149 atoms): 2,274 s on 16 vCPUs (Intel Xeon).", "rev-vdW-DF2 search for a saddle and its ends in our DFT code, with the learned potential PET-MAD choosing the steps, 2 runs (149 atoms): 1,240 to 9,021 s each on 16 vCPUs (AMD EPYC, Intel Xeon).", "r²SCAN+rVV10 single point on a slab in our DFT code, with a search for lower electronic states, 2 runs (114 to 149 atoms): 1,212 to 1,397 s each on 16 vCPUs (Intel Xeon).", "optB88-vdW single point on a slab in our DFT code, with a search for lower electronic states, 2 runs (114 to 149 atoms): 122 to 149 s each on 16 vCPUs (AMD EPYC).", "RPBE single point on a slab in our DFT code, with a search for lower electronic states, 2 runs (114 to 149 atoms): 82 to 88 s each on 16 vCPUs (AMD EPYC).", "rev-vdW-DF2 force constants of an adsorbate by finite differences in our DFT code, 6 runs (149 atoms): 1,817 to 4,745 s each on 16 vCPUs (AMD EPYC, Intel Xeon)."]}